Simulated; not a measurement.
{"formula": "MnPS3", "space_group": "P-31m", "property": "dielectric response", "method": {"name": "PBEsol+U (U = 3.9 eV on Mn) perturbation theory, at 0 K, in its magnetic order", "program": "dft", "known_error": "In our tests of PBEsol on magnetic insulators, nearly all with a U, the electronic permittivity was typically 17% above the measured one (17 crystals, whose mean errors ran from 5 to 40%), and the static one typically 15% off, mostly too high, and at worst by about 43% (19, many measured at room temperature), but no tested crystal was made of layers or chains."}, "notes": ["The indices and the reflectance, at normal incidence, hold well below the gap and above the vibrations, and the polarisability is by Clausius and Mossotti's relation. A single permittivity is a mean over directions, and the single index and the reflectance follow from the mean electronic permittivity. The principal indices are listed lowest first, and the birefringence is their spread.", "Tensors have x along a and y in the plane of a and b, and a Born tensor is that of the atom at its site's listed position, with a row for each direction of the field.", "The listed frequencies are harmonic, at Γ and transverse, with each degenerate set given once. Stability away from Γ wasn't calculated.", "The remaining notes are on the crystal's structure and ground state.", "Without a U, the gap in r²SCAN+rVV10 of a compound with moments on an open d shell can be several times too narrow.", "r²SCAN+rVV10 can choose the wrong magnetic order, or give one to a crystal that really has none."], "values": {"static_permittivity": 9.15, "electronic_permittivity": 5.83, "ionic_permittivity": 3.33, "refractive_index": 2.41, "principal_refractive_indices": [1.986, 2.601, 2.601], "birefringence": 0.616, "reflectance_below_the_gap": 0.172, "electronic_polarisability_Å3_per_formula_unit": 15.8, "static_permittivity_tensor": [[11.6, 0, 0], [0, 11.6, 0], [0, 0, 4.28]], "electronic_permittivity_tensor": [[6.77, 0, 0], [0, 6.77, 0], [0, 0, 3.94]], "born_charges_e": [{"site": "Mn", "mean": 2.11, "tensor": [[2.62, 0, 0], [0, 2.62, 0], [0, 0, 1.09]]}, {"site": "P", "mean": 2.18, "tensor": [[2.97, 0, 0], [0, 2.97, 0], [0, 0, 0.61]]}, {"site": "S", "mean": -1.43, "tensor": [[-2.39, 0, 0.18], [0, -1.34, 0], [-0.05, 0, -0.57]]}], "infrared_active_frequencies_cm-1": [147, 149, 179, 241, 303, 436, 558], "permittivity_that_each_adds": [0.03, 1.08, 1.34, 0.32, 0.06, 0.02, 0.47], "other_optical_frequencies_cm-1": [60, 109, 145, 181, 196, 214, 232, 260, 369, 554, 561], "highest_polar_longitudinal_frequency_cm-1": 588}, "measured": ["Measured on MnPS3 (monoclinic layered, C2/m): highest zone-centre phonon 584 cm⁻¹ (10 K, Raman spectroscopy).", "Measured on MnPS3 (monoclinic layered, C2/m): highest zone-centre phonon 581 cm⁻¹ (single crystal, 300 K, Raman scattering)."], "structure": {"cell": {"a": 6.029, "c": 6.502}, "sites": [["Mn", "2c", "1/3", "2/3", 0], ["P", "2e", 0, 0, 0.1691], ["S", "6k", 0.3257, 0, 0.2486]], "relaxed_in": "r²SCAN+rVV10", "starting_structure": "a calculated one from the Open Quantum Materials Database"}, "ground_state": {"method": "r²SCAN+rVV10", "program": "dft", "energy_above_hull_meV_per_atom": 0, "magnetic_order": "antiferromagnetic"}, "notes_on_the_results": {"notes": ["Perturbation theory here doesn't take r²SCAN+rVV10 with spin, so the crystal was relaxed again in PBEsol+U, with a U of 3.9 eV on Mn. These results are for that crystal, and the structure that is given is the one from which it began. The new cell is 4.9% larger, and its gap on the k-mesh is 2.26 eV.", "Of the 3.33 that the ions add to the mean permittivity, 1.34 comes from the vibration at 179 cm⁻¹ (kinetic energy 87% S and 12% Mn), 1.08 from that at 149 cm⁻¹ (54% Mn, 33% S and 13% P) and 0.47 from that at 558 cm⁻¹ (61% P and 39% S). The polar vibrations' mean frequency, weighted by what each adds and taken over inverse squares, is 183 cm⁻¹.", "The lowest optical vibration's kinetic energy is 60% Mn and 40% S, and the highest one's 80% P and 20% S.", "The structure's symmetry forbids piezoelectricity."]}, "run_times": {"this_property": ["PBEsol+U single point (20 atoms, 32 k-points, spin-polarised): 7 s on 4 vCPUs (AMD EPYC).", "PBEsol+U relaxation, 2 runs (20 atoms, spin-polarised): 17 s (32 k-points, 8 steps) and 42 s (108 k-points, 2 steps) on 16 vCPUs.", "PBEsol+U single point with band energies, 3 runs (20 atoms, 108 k-points, spin-polarised): from 13 s (bands at 12 k-points) to 18 s (bands at 35 k-points) on 16 vCPUs, summing to 49 s.", "PBEsol+U DFPT Γ-point phonons, permittivity and Born charges with their ground state (20 atoms, 48 k-points, 288-point k-mesh for the field's response in a reduced basis, spin-polarised): 15 min on 16 vCPUs (AMD EPYC).", "Together these used 4.5 vCPU-hours."]}}